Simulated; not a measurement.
{"formula": "BiInTeS2", "space_group": "P2_1/m", "property": "point defect", "of": {"defect": "S on Te's site"}, "method": {"name": "r²SCAN+rVV10 supercell at one k-point, searched from several starting structures in PBEsol, corrected for its size, and set against HSE06's band edges", "program": "VASP 6.6.1, with our DFT code for the band edges and the permittivity, and pydefect 0.10.1 for the correction"}, "notes": ["Charges from +2 to −2 were calculated, in a supercell of 50 atoms whose images lie 11.0 Å apart. There, at one mean-value k-point, away from Γ, VASP relaxed 16 defect structures with PBEsol, and then, with r²SCAN+rVV10, the best at each charge that the defect held. A relaxation stops, often at its first step in the second functional, once it is predicted to gain under 4 meV more in the first or 8 meV in the second, and that gain is counted. One that runs out of steps may have up to 50 meV left. The size correction (after Kumagai and Oba) uses a static permittivity of 20 to 109 by axis.", "An electron that might trap itself beside it wasn't sought. Only the nearest neighbours are listed, so longer bonds may be left out.", "The remaining notes are on the crystal's structure and ground state.", "With spin–orbit coupling a gap in r²SCAN+rVV10 is usually too narrow, so it needn't be nearer the real one than the gap without."], "caution": "Some of these results are doubtful; see the notes after them.", "values": {"host_band_gap_eV": 1.61, "stable_charges": [2, 0], "further_charges_may_be_stable": true, "transition_levels": [{"charges": "+2/0", "above_valence_band_eV": 0.39, "below_conduction_band_eV": 1.22}], "formation_energy_with_fermi_level_at_valence_band_top_eV": {"+2": -0.6, "0": 0.18}, "formation_energy_with_fermi_level_in_mid_gap_eV": 0.18, "growth_for_these_energies": {"favours_the_defect": "most", "chemical_potentials_from_elements_at_0_K_eV": {"S": -0.34, "Te": 0.0}, "in_equilibrium_with": ["the phases into which the crystal would decompose, in its place", "solid In₂S₃ from the Materials Project", "solid Bi₂Te₂S from the Materials Project", "solid BiInS₃ (structure by analogy)"]}, "opposite_growth": {"chemical_potentials_from_elements_at_0_K_eV": {"S": -0.36, "Te": 0.0}, "in_equilibrium_with": ["the phases into which the crystal would decompose, in its place", "solid Bi₂Te₂S from the Materials Project", "solid Bi₂Te₃ from the Materials Project"], "adds_to_formation_energy_eV": 0.02}}, "structure": {"cell": {"a": 6.748, "b": 5.321, "c": 7.947, "beta": 96.66}, "sites": [["Bi", "2e", 0.2416, 0.25, 0.4084], ["In", "2e", 0.1172, 0.25, 0.8619], ["Te", "2e", 0.4946, 0.25, 0.7628], ["S", "2e", 0.9015, 0.25, 0.5711], ["S", "2e", 0.9453, 0.25, 0.1215]], "relaxed_in": "r²SCAN+rVV10", "starting_structure": "a calculated one from the Alexandria database"}, "ground_state": {"method": "r²SCAN+rVV10", "program": "our DFT code", "energy_above_hull_meV_per_atom": 110, "magnetic_order": "none"}, "notes_on_the_results": {"notes": ["Aligned by the mean electrostatic potential, HSE06's valence-band top lies 0.21 eV below r²SCAN+rVV10's, and its conduction-band bottom 0.12 eV above r²SCAN+rVV10's, whose gap is 1.27 eV with the supercell's settings. These values leave out spin–orbit coupling, which narrows the ground state's gap by 0.12 eV. Unless it is said below, a deep level stays put while those edges move, so its depth changes by that edge's shift.", "The level (+2/0) takes more than one electron at once, and there the charge +1 lies at most 0.39 eV higher (which is what a free hole adds to the charge of 0), so the size of any negative U isn't known.", "At a charge of 0, it has 1 In at 2.45 Å, 1 Bi at 2.69 Å and 1 S at 3.38 Å, where Te had 1 In at 2.75 Å, 1 Bi at 3.12 Å and 1 S at 3.29 Å, and lies 0.4 Å off the site. At a charge of +2, it has 1 In at 2.48 Å and 2 Bi at 2.76 to 3.09 Å, where Te had 1 In at 2.75 Å, 1 Bi at 3.12 Å and 1 S at 3.29 Å (of which 1 S is now 3.91 Å away), and lies 0.5 Å off the site, and 2 S atoms have moved 0.7 Å off their sites, and two S have formed a bond of 2.08 Å.", "These energies put the crystal 110 meV per atom above its competing phases of other formulas, so it is taken as level with them, which narrows the chemical potentials' range or fixes them.", "With the Fermi level less than 0.30 eV above the valence-band top its energy is below zero, so it would form until it had pushed the Fermi level back. No growth is in equilibrium with so unstable a crystal. Its own atoms' chemical potentials are on average 0.11 eV higher than those that are used, and one element's may be many times that, which would shift the formation energies, but not the levels.", "The remaining notes are on the crystal's structure and ground state.", "Spin–orbit coupling narrows the gap in r²SCAN+rVV10 little, if at all. In our tests on such compounds of Pb, Bi or Po, that gap was typically 20 to 30% narrower than HSE06's, which may itself be too wide."], "on_the_method": {"known_error": "This sort of defect wasn't checked systematically, but donors' levels deeper than 0.1 eV were 0.4 eV from measured ones on average, and anion vacancies' 0.6 eV; formation energies were 0.5 eV off for Schottky and Frenkel pairs, nearly all in halides, and a like calculation of neutral oxygen vacancies was 0.8 eV off."}}, "run_times": {"this_property": ["Our DFT code, r²SCAN single point, 2 runs (10 atoms): 6 s (36 k-points) and 17 s (150 k-points) on 4 vCPUs (AMD EPYC).", "Our DFT code, r²SCAN single point with band energies (10 atoms, 36 k-points, bands at 97 k-points): 9 s on 16 vCPUs (AMD EPYC).", "Our DFT code, r²SCAN single point with band energies, 4 runs (10 atoms): from 9 s (36 k-points, bands at 10 k-points) to 22 s (36 k-points, bands at 67 k-points) on 4 vCPUs, summing to 55 s.", "Our DFT code, HSE06 single point with band energies (10 atoms, 75 k-points, bands at 9 k-points): 6.4 min on 16 vCPUs (AMD EPYC).", "Our DFT code, r²SCAN DFPT Γ-point phonons, permittivity and Born charges with their ground state (10 atoms, 60 k-points, 280-point k-mesh for the density and further k-points of its own for the field's response): 98 s on 16 vCPUs (AMD EPYC).", "Our DFT code, r²SCAN DFPT Γ-point phonons with their ground state (10 atoms, 210 k-points): 56 s on 16 vCPUs (AMD EPYC).", "pydefect, finite-size charge corrections, 14 runs: 2 to 3 s each on 4 vCPUs (AMD EPYC), summing to 31 s.", "Its runs, timed or not, include those on the perfect crystal, and any on an element, but not those behind its hull of competing phases."]}}